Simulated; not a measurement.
{"fragment": "CH2", "formula": "CH2", "covered_by": "CH3*, 6 in the cell, or 5.9 a nm²", "face": "Ru(0001)", "about": "Part of a network of reactions for the thermal atomic layer deposition of Ru on itself. The slab was cut from the crystal at rev-vdW-DF2's lattice (a = 2.711, c = 4.276 Å), and is 6.4 Å thick, with its lowest 50% of atoms held. In rev-vdW-DF2's tests of this slab with Cl, CO and an adatom, a finer k-mesh than the energies' moved an energy of adsorption by up to 0.01 eV (0.5%), a wider cell (where the site was the same) by 0.01 eV (0.6%), and more held layers by 0.07 eV (3.3%), where the percentages are of those energies' mean size.", "method": "Plane-wave PAW DFT in our DFT code. rev-vdW-DF2 made the structures and vibrations, from starts that learned potentials proposed, and r²SCAN+rVV10, optB88-vdW and RPBE are single points on those structures. optB88-vdW is close kin to rev-vdW-DF2, so their agreement shows little. RPBE has no dispersion, so it binds large fragments too weakly, to the slab and to each other. A star marks what is adsorbed. Energies are electronic, with no zero-point energy unless they say so. PET-MAD ran with D3 dispersion. The slab is Ru64, with its lowest 32 atoms held, in a cell of 1.02 nm² by 22.5 Å, with a dipole correction. Its k-mesh is 2×2 shifted for structures and 3×3 shifted for energies, which are extrapolated from a Gaussian smearing of 0.2 eV. Each energy had a search for lower electronic states. rev-vdW-DF2's also tested for a magnet, and the other methods have spin only where it found one. In a bond or a structure the slab's atoms are marked (s) and the layer's (l), and z is from the slab's highest atom under the layer alone. Atoms count as bonded within 1.22 times the sum of their covalent radii plus 0.1 Å, and hollows of different stacking aren't told apart. Wavenumbers are with the slab held still, so by the reduced mass the stretch of a bond to one of its atoms is too low, by up to about half where that atom is much the lighter. The layer is held still too, so the stretch of a heavy atom's bond to one of its light atoms can be several times too low. The layer's copies are spectators, and whatever the equation names is added to them. Every structure has that same count, which stay whole on the slab but are arranged anew, and its energy is taken against the layer alone, as its own search arranged it, which needn't be the lowest way. What is added can squeeze the spectators into the rest of a small cell, which can cost more than on a wide face at this coverage. Only a metal atom that is added, bare or in a complex, may bond to spectators, and not if one of its ligands is their like. Any other bond to one counts as another species, and so as another step. Whether such a layer would form, or last at a process's temperature, isn't tested here.", "the_layer_alone_in_rev-vdW-DF2": {"copies_by_their_bonds": {"C to 3 Ru": 4, "C to 2 Ru": 2}}, "known_errors": ["Against 9 binding energies of H, O and small molecules on Ru, Rh and Ir, derived from measurements, the mean absolute error was 0.33 eV (29% of the mean size) in rev-vdW-DF2, 0.49 (43%) in r²SCAN+rVV10, 0.33 (29%) in optB88-vdW and 0.29 (25%) in RPBE. In rev-vdW-DF2, all of them were too strong. RPBE's error is mostly that of NH₃ and two alkanes, which it binds too weakly or not at all. In rev-vdW-DF2, 7 differences between them of over 0.2 eV (0.61 on average) were 25% off, and 100% had the right sign. So rev-vdW-DF2 missed our pass mark (0.2 eV and 25%, with differences under 50% off and 85% right in sign). Trends between faces are barely tested. No measured case had a halogen, a precursor or a large ligand, or was on Mo or a compound.", "That check is of clean faces. Among spectators only two values were checked, water's binding among O on Ru and CO's barrier to burning among O on Rh (with 0.44 of a layer, against the measured 0.5), and the mean absolute error was 0.18 eV (20% of the mean size) in rev-vdW-DF2, 0.33 (37%) in r²SCAN+rVV10, 0.18 (21%) in optB88-vdW and 0.27 (30%) in RPBE. These are too few for a pass.", "A lower arrangement may exist. A fragment that is no step's reactant has seldom had such a start.", "Of 161 random states and tops on covered faces, a search twice as long from another seed found one lower by over 0.1 eV for 29 (18%), by 1.12 eV at most, and only a higher one for 25. It found one for 1 of the 2 that had none.", "In 14 random cases with no spin in the narrower cells, VASP's r²SCAN+rVV10 gave the saddles' heights over their two ends within 0.008 eV of this program's on average (1.0% of their mean size), and 0.04 eV at worst."], "search": "The learned potential PET-MAD relaxed 72 starts, and then 32 changes to the lowest. Some were set aside, as a spectator broke up (14 starts). Another learned potential relaxed the lowest again. DFT relaxed 5 of the proposed structures.", "reaction": "CH4(g) → CH2* + H2(g)", "its_energy_eV": {"covered": {"rev-vdW-DF2": 0.65, "r²SCAN+rVV10": 0.66, "optB88-vdW": 0.71, "RPBE": 1.23, "range": "0.58 eV, 71% of their mean size (0.06 eV without RPBE)", "signs": "agree"}, "clean": {"rev-vdW-DF2": 0.4, "r²SCAN+rVV10": 0.37, "optB88-vdW": 0.51, "RPBE": 0.94}}, "rise_from_the_clean_face_eV": {"rev-vdW-DF2": 0.25, "r²SCAN+rVV10": 0.29, "optB88-vdW": 0.2, "RPBE": 0.29, "range": "0.09 eV, 35% of their mean size (0.09 eV without RPBE)", "signs": "agree"}, "in_rev-vdW-DF2": {"bonded": "C to 3 Ru; H to 1 Ru", "bonded_on_the_clean_face": "C to 3 Ru; H to 1 Ru", "bonds_to_the_slab_Å": {"C1–Ru(s)": [2.05, 2.08, 2.12], "H3–Ru(s)": [1.75]}, "own_bonds_Å": {"C1–H2": 1.11, "C1–H3": 1.26}, "bader_charge_e": -0.47, "bader_charges_e": {"C1": -0.47, "H2": 0.03, "H3": -0.03}, "work_function_eV": {"the_layer_alone": 3.84, "with_it": 3.88}, "wavenumbers_cm-1": "358 428 516 542 773 828 1502 1786 2902", "to_the_nearest_spectators_Å": ["H2–H(l) 2.18", "H3–H(l) 2.23", "C1–C(l) 2.83"], "structure_Å": "C1 0.00 0.00 1.37; H2 0.31 0.11 2.43; H3 -1.09 -0.55 1.67; Ru(s) -1.37 -0.78 -0.05; Ru(s) 1.38 -0.84 0.07; Ru(s) 0.01 1.63 0.13; H(l) 2.05 -1.21 2.49; H(l) -0.20 -2.37 2.59; C(l) 0.63 2.71 1.91"}, "run_times": ["a search for a fragment's layers with the learned potential PET-MAD (120 atoms): 2,572 s on 16 vCPUs (AMD EPYC).", "anneals by molecular dynamics, and relaxations with a learned potential, and not DFT (88 atoms): 100 s on one shared H100.", "relaxations with a learned potential, and not DFT, 2 runs (88 to 91 atoms): 2 s each on one shared H100.", "rev-vdW-DF2 relaxation of a slab in our DFT code, 10 runs (88 to 91 atoms): 51 to 123 s each on 16 vCPUs (AMD EPYC, Intel Xeon).", "rev-vdW-DF2 single point on a slab in our DFT code, with a search for lower electronic states, 3 runs (88 to 91 atoms): 33 to 249 s each on 16 vCPUs (AMD EPYC).", "a search for a fragment's poses with the learned potential PET-MAD (67 atoms): 78 s on 16 vCPUs (AMD EPYC).", "a search for a fragment's poses among spectators with the learned potential PET-MAD (91 atoms): 294 s on 16 vCPUs (AMD EPYC).", "r²SCAN+rVV10 single point on a slab in our DFT code, with a search for lower electronic states, 2 runs (88 to 91 atoms): 124 to 177 s each on 16 vCPUs (AMD EPYC).", "optB88-vdW single point on a slab in our DFT code, with a search for lower electronic states, 2 runs (88 to 91 atoms): 43 to 342 s each on 16 vCPUs (AMD EPYC, Intel Xeon).", "RPBE single point on a slab in our DFT code, with a search for lower electronic states, 2 runs (88 to 91 atoms): 44 to 45 s each on 16 vCPUs (AMD EPYC).", "rev-vdW-DF2 force constants of an adsorbate by finite differences in our DFT code (91 atoms): 238 s on 16 vCPUs (AMD EPYC)."]}